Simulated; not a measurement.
{"formula": "Pt6Cu2B", "space_group": "Fm-3m", "property": "electric field gradients and quadrupole couplings", "method": {"name": "r²SCAN", "program": "dft", "known_error": "These runs use's own PAW data, which differ from the ground state's."}, "notes": ["The gradients are for atoms at rest. Vzz is the tensor's principal value of largest size.", "Spin–orbit coupling is left out, which can move the gradients at and beside Pt. In our tests it moved some heavy elements' by next to nothing, and Bi's in Bi₂Se₃ by over half.", "We haven't compared a gradient at Pt with measurement, so the known error doesn't cover it."], "structure": {"cell": {"a": 7.969}, "sites": [["Pt", "24e", 0.2583, 0, 0], ["Cu", "8c", 0.25, 0.25, 0.25], ["B", "4a", 0, 0, 0]], "relaxed_in": "r²SCAN", "starting_structure": "a calculated one, made by putting other elements into a structure from the Materials Project or the Crystallography Open Database and relaxing it with the learned potential PET-OMat"}, "values": {"sites": {"Pt": {"Vzz_1e21_V_per_m2": -5.2, "asymmetry": 0.0, "Vzz_axis": "along ⟨100⟩ (towards a neighbouring B)"}, "Cu": {"Vzz_1e21_V_per_m2": 0.0}, "B": {"Vzz_1e21_V_per_m2": 0.0}}}, "ground_state": {"method": "r²SCAN", "program": "dft", "energy_above_hull_meV_per_atom": 41, "magnetic_order": "none"}, "notes_on_the_results": {"notes": ["Among the atoms of Pt, Vzz lies along 3 different directions.", "By Löwdin's projections in the DFT code, Pt's d orbitals hold 8.99 electrons, and dxy + dx²−y² − (dxz + dyz)/2 − dz² is +0.28, with z along the axis of Vzz. These counts move charge from anions to cations, so they compare only between sites with like neighbours, and to about 0.03 electron. A positive imbalance makes Vzz more positive, but uneven p orbitals, which aren't counted, often outweigh it.", "The gradient at Pt is what is left of large parts that cancel."]}, "run_times": {"this_property": ["r²SCAN single point with electric field gradients (9 atoms, 15×15×15 k-mesh): 53 s on 4 vCPUs (Intel Xeon).", "r²SCAN single point with electric field gradients on a coarser k-mesh as a check (9 atoms, 12×12×12 k-mesh): 36 s on 4 vCPUs (Intel Xeon).", "r²SCAN single point (9 atoms, 9×9×9 k-mesh): 10 s on 4 vCPUs (AMD EPYC).", "Together these used 6.6 vCPU-minutes."]}}